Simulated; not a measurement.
{"formula": "AgMn5Br12", "space_group": "C2/m", "property": "effective masses", "method": {"name": "r²SCAN+U+rVV10 without spin–orbit coupling or phonons, as the bare bands' conductivity masses, averaged over each edge's carriers at 300 K", "program": "The DFT code and BoltzTraP2 26.3.1"}, "notes": ["The layers lie in the ab plane.", "A carrier's mass is the harmonic mean over directions.", "The distance to the next band is the least at one k-point, among the states within 0.1 eV of the edge.", "The moments are held in their order, which a real crystal may have lost at 300 K. Another order, even of nearly the same energy, can halve or double a heavy mass.", "The calculated cell is nearly 6 copies of a smaller one. That folds the bands, so the next band can be the same one, brought from another wavevector.", "These masses can depend strongly on the U, and with the same U two codes differed by a quarter in one of our tests. Real carriers in such a crystal may hop as small polarons, which are left out.", "The remaining notes are on the crystal's structure and ground state.", "In our tests on five chlorides and bromides, the gap in r²SCAN with a U was up to 1.5 eV too narrow.", "r²SCAN+U+rVV10 can choose the wrong magnetic order, or give one to a crystal that really has none."], "caution": "Some of these results are doubtful; see the notes after them.", "structure": {"cell": {"a": 6.637, "b": 11.681, "c": 12.641, "beta": 81.07}, "sites": [["Ag", "2a", 0, 0, 0], ["Mn", "2d", 0, 0.5, 0.5], ["Mn", "4g", 0, 0.3277, 0], ["Mn", "4h", 0, 0.167, 0.5], ["Br", "4i", 0.1302, 0, 0.6213], ["Br", "4i", 0.2912, 0, 0.118], ["Br", "8j", 0.1304, 0.3336, 0.6214], ["Br", "8j", 0.2171, 0.1726, 0.8745]], "relaxed_in": "r²SCAN+U+rVV10 (U = 1.7 eV on Mn)", "starting_structure": "a calculated one from the Alexandria database"}, "values": {"electron_mass_mₑ": 5.4, "electron_masses_by_direction_mₑ": {"along a": 2.8, "along b": 5.4, "normal to the ab plane": 48}, "electron_mass_within_layers_mₑ": 3.7, "electron_density_of_states_mass_mₑ": 5.2, "effective_density_of_conduction_states_at_300_K_per_cm3": 3e+20, "distance_to_the_next_conduction_band_of_its_spin_eV": 3.36, "hole_mass_mₑ": 4.1, "hole_masses_by_direction_mₑ": {"along a": 2.2, "along b": 4.5, "normal to the ab plane": 22}, "hole_mass_within_layers_mₑ": 2.9, "hole_density_of_states_mass_mₑ": 6.1, "effective_density_of_valence_states_at_300_K_per_cm3": 3.7e+20, "distance_to_the_next_valence_band_of_its_spin_eV": 0.02}, "ground_state": {"method": "r²SCAN+U+rVV10", "program": "dft", "energy_above_hull_meV_per_atom": 11, "magnetic_order": "antiferromagnetic"}, "notes_on_the_results": {"notes": ["The gap of these bands, 0.21 eV, is well under HSE06's, 0.75, so their edges may be other states than the real ones, or have other shapes.", "The real crystal may be a metal, without these band edges.", "The remaining notes are on the crystal's structure and ground state.", "The crystal's relaxation moved far from the starting structure."], "on_the_method": {"known_error": "We have no test on magnets or on bands as narrow as its electrons' and holes', whose masses depend strongly on the functional and the U, and whose real carriers often hop as small polarons."}}, "run_times": {"this_property": ["r²SCAN+U+rVV10 single point with band energies, 9 runs (36 atoms, 120 k-points, spin-polarised): from 1.8 min (bands at 2 k-points) to 9.8 min (bands at 160 k-points) on 16 vCPUs (Intel Xeon), summing to 49 min.", "BoltzTraP2, band interpolation and Boltzmann transport (36 atoms, 24 bands, 419 irreducible k-points): 4 s on 4 vCPUs (AMD EPYC).", "Together these used 13 vCPU-hours."]}}